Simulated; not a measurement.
{"fragment": "Co(CO)3(NO)", "formula": "CoC3NO4", "covered_by": "Si*, 16 in the cell, or 13.7 a nm²", "face": "CoSi(100)", "about": "Part of a network of reactions for the thermal atomic layer deposition of CoSi on itself. The slab was cut from the crystal at rev-vdW-DF2's lattice (a = 4.419 Å), and is 7.5 Å thick, with its lowest 50% of atoms held and Co and Si outermost. In rev-vdW-DF2 it had the lowest surface energy, by only 1 to 3%, of 29 endings of 6 low-index faces that aren't polar, each in its smallest cell, at chemical potentials midway between those of the film's equilibria with its two neighbouring solids. In rev-vdW-DF2's tests of this slab with Cl, CO and an adatom, a finer k-mesh than the energies' moved an energy of adsorption by up to 0.008 eV (0.5%), a wider cell (where the site was the same) by 0.005 eV (0.3%), and more held layers by 0.01 eV (0.7%), where the percentages are of those energies' mean size. The clean slab has no moment in rev-vdW-DF2, but r²SCAN+rVV10 has a magnetic state that is 20 meV an atom lower, which isn't used.", "method": "Plane-wave PAW DFT in our DFT code. rev-vdW-DF2 made the structures and vibrations, from starts that learned potentials proposed, and r²SCAN+rVV10, optB88-vdW and RPBE are single points on those structures. optB88-vdW is close kin to rev-vdW-DF2, so their agreement shows little. RPBE has no dispersion, so it binds large fragments too weakly, to the slab and to each other. A star marks what is adsorbed. Energies are electronic, with no zero-point energy unless they say so. PET-MAD ran with D3 dispersion. The slab is Co48Si48, with its lowest 48 atoms held, in a cell of 1.17 nm² by 27.5 Å, with a dipole correction. Its k-mesh is 2×2 shifted for structures and 3×3 for energies, which are extrapolated from a Gaussian smearing of 0.2 eV. Each energy had a search for lower electronic states. rev-vdW-DF2's also tested for a magnet, and the other methods have spin only where it found one. In a bond or a structure the slab's atoms are marked (s) and the layer's (l), and z is from the slab's highest atom under the layer alone. Atoms count as bonded within 1.22 times the sum of their covalent radii plus 0.1 Å, and hollows of different stacking aren't told apart. Wavenumbers are with the slab held still, so by the reduced mass the stretch of a bond to one of its atoms is too low, by up to about half where that atom is much the lighter. The layer is held still too, so the stretch of a heavy atom's bond to one of its light atoms can be several times too low. The layer serves as the surface. Its atoms stay near their places in the lowest arrangement found in which all touch the slab, and none of the slab's moves by over about 1.8 Å. Each energy is taken against that layer alone. Whatever the equation names is added to the whole layer. Whether such a layer would form, or last at a process's temperature, isn't tested here.", "the_layer_alone_in_rev-vdW-DF2": {"copies_by_their_bonds": {"Si to 1 Co and 1 Si": 6, "Si to 2 Co and 1 Si": 3, "Si to 1 Co": 2, "Si to 2 Co and 2 Si": 2, "Si to 1 Si": 2, "Si to 2 Co and 3 Si": 1}, "contacts_of_bonding_length_between_copies": {"Si–Si": 22}}, "known_errors": ["Against 9 binding energies of H, O and small molecules on Ru, Rh and Ir, derived from measurements, the mean absolute error was 0.33 eV (29% of the mean size) in rev-vdW-DF2, 0.49 (43%) in r²SCAN+rVV10, 0.33 (29%) in optB88-vdW and 0.29 (25%) in RPBE. In rev-vdW-DF2, all of them were too strong. RPBE's error is mostly that of NH₃ and two alkanes, which it binds too weakly or not at all. In rev-vdW-DF2, 7 differences between them of over 0.2 eV (0.61 on average) were 25% off, and 100% had the right sign. So rev-vdW-DF2 missed our pass mark (0.2 eV and 25%, with differences under 50% off and 85% right in sign). Trends between faces are barely tested. No measured case had a halogen, a precursor or a large ligand, or was on Mo or a compound.", "In all 26 whole reactions that were checked against tabulated enthalpies (of metal halides, carbonyls and RuO₄), all four methods put the way from the gaseous precursor to the film too far uphill, by a mean 1.6 to 1.9 eV a molecule (47% to 57% of the mean size). Their spread doesn't show this error, and how it's shared among the steps is unknown.", "That check is of clean faces. Among spectators only two values were checked, water's binding among O on Ru and CO's barrier to burning among O on Rh (with 0.44 of a layer, against the measured 0.5), and the mean absolute error was 0.18 eV (20% of the mean size) in rev-vdW-DF2, 0.33 (37%) in r²SCAN+rVV10, 0.18 (21%) in optB88-vdW and 0.27 (30%) in RPBE. These are too few for a pass.", "A lower arrangement may exist. A fragment that is no step's reactant has seldom had such a start.", "Of 161 random states and tops on covered faces, a search twice as long from another seed found one lower by over 0.1 eV for 29 (18%), by 1.12 eV at most, and only a higher one for 25. It found one for 1 of the 2 that had none.", "In 14 random cases with no spin in the narrower cells, VASP's r²SCAN+rVV10 gave the saddles' heights over their two ends within 0.008 eV of this program's on average (1.0% of their mean size), and 0.04 eV at worst."], "search": "The learned potential PET-MAD relaxed 112 starts, and then 96 changes to the lowest. The starts brought the free molecule down onto the layer, and as that could bond its centre to the surface, 72 more were docked. Another learned potential relaxed the lowest again, with more starts. DFT relaxed 2 of the proposed structures.", "reaction": "Co(CO)3(NO)(g) → Co(CO)3(NO)*", "its_energy_eV": {"covered": {"rev-vdW-DF2": -1.74, "r²SCAN+rVV10": -2.04, "optB88-vdW": -1.84, "RPBE": -0.24, "range": "1.80 eV, 123% of their mean size (0.30 eV without RPBE)", "signs": "agree"}, "clean": {"rev-vdW-DF2": -1.92, "r²SCAN+rVV10": -2.33, "optB88-vdW": -1.93, "RPBE": -0.34}}, "rise_from_the_clean_face_eV": {"rev-vdW-DF2": 0.17, "r²SCAN+rVV10": 0.28, "optB88-vdW": 0.09, "RPBE": 0.1, "range": "0.19 eV, 119% of their mean size (0.19 eV without RPBE)", "signs": "agree"}, "in_rev-vdW-DF2": {"bonded": "Co to 2 Si; N to 1 Si; O to 1 Si", "bonded_on_the_clean_face": "Co to 1 Co and 1 Si; C to 1 Co; N to 1 Co; O to 1 Si", "bonds_to_the_slab_Å": {"Co1–Si(l)": [2.39, 2.49], "N8–Si(l)": [1.77], "O9–Si(l)": [1.72]}, "own_bonds_Å": {"Co1–C2": 1.82, "C2–O3": 1.15, "Co1–C4": 1.75, "C4–O5": 1.15, "Co1–C6": 1.81, "C6–O7": 1.15, "Co1–N8": 2.01, "N8–O9": 1.43}, "bader_charge_e": -1.79, "bader_charges_e": {"Co1": 0.47, "C2": 0.98, "O3": -1.11, "C4": 0.91, "O5": -1.12, "C6": 1.0, "O7": -1.11, "N8": -0.86, "O9": -0.96}, "work_function_eV": {"the_layer_alone": 4.54, "with_it": 4.66}, "structure_Å": "Co1 0.00 0.00 3.68; C2 -1.28 -0.90 4.60; O3 -2.07 -1.54 5.14; C4 1.44 -0.96 3.99; O5 2.39 -1.56 4.25; C6 0.48 1.41 4.71; O7 0.77 2.33 5.32; N8 -1.26 1.36 2.90; O9 -2.67 1.13 3.03; Si(l) 1.06 0.68 1.54; Si(l) -0.28 -1.51 1.85; Si(l) -0.78 2.25 1.44; Si(l) -3.51 1.83 1.71"}, "doubts": ["Some of these results are doubtful; see the notes after them."], "notes_on_the_results": {"doubts": ["In rev-vdW-DF2 1 of 2 starts of Co(CO)3(NO)* didn't stay as they were. The lowest of those became CoN(CO)3* + O*, 2.85 eV below the given state, which may be short-lived.", "Co(CO)3(NO)* on the clean face has a pose 0.45 eV lower in rev-vdW-DF2 that counts as broken, though its Co–C distance is only 2.57 Å, so its energy depends on where a bond is taken to end.", "In rev-vdW-DF2 4 of 5 starts of Co(CO)3(NO)* on the clean face didn't stay as they were. The lowest of those became CoN(CO)2* + CO* + O*, 3.19 eV below the given state, which may be short-lived.", "On PET-MAD 12 of 112 starts of Co(CO)3(NO)* on the clean face broke up, so it may split as it lands. Its state is only the lowest that stayed whole."]}, "run_times": ["a search for a fragment's layers with the learned potential PET-MAD (120 atoms): 4,148 s on 16 vCPUs (AMD EPYC).", "anneals by molecular dynamics, and relaxations with a learned potential, and not DFT (112 atoms): 157 s on one shared H100.", "relaxations with a learned potential, and not DFT, 2 runs (112 to 121 atoms): 2 to 48 s each on one shared H100.", "rev-vdW-DF2 relaxation of a slab in our DFT code, 7 runs (112 to 121 atoms): 68 to 844 s each on 16 vCPUs (AMD EPYC, Intel Xeon).", "rev-vdW-DF2 single point on a slab in our DFT code, with a search for lower electronic states, 4 runs (112 to 121 atoms): 28 to 774 s each on 16 vCPUs (AMD EPYC, Intel Xeon).", "a search for a fragment's poses with the learned potential PET-MAD (121 atoms): 2,811 s on 16 vCPUs (Intel Xeon).", "r²SCAN+rVV10 single point on a slab in our DFT code, with a search for lower electronic states, 2 runs (112 to 121 atoms): 211 to 271 s each on 16 vCPUs (AMD EPYC, Intel Xeon).", "optB88-vdW single point on a slab in our DFT code, with a search for lower electronic states, 2 runs (112 to 121 atoms): 52 to 119 s each on 16 vCPUs (AMD EPYC, Intel Xeon).", "RPBE single point on a slab in our DFT code, with a search for lower electronic states, 2 runs (112 to 121 atoms): 97 to 114 s each on 16 vCPUs (AMD EPYC, Intel Xeon).", "rev-vdW-DF2 force constants of an adsorbate by finite differences in our DFT code, 2 runs (121 atoms): 419 to 1,459 s each on 16 vCPUs (AMD EPYC, Intel Xeon)."]}